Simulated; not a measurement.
{"fragment": "SiI2N(C(CH3)(NCH3))(CH3)", "formula": "SiC4H9N2I2", "face": "NiSi(111)", "about": "Part of a network of reactions for the thermal atomic layer deposition of NiSi on itself. The slab was cut from the crystal at rev-vdW-DF2's lattice (a = 5.156, b = 3.364, c = 5.600 Å), and is 8.2 Å thick, with its lowest 57% of atoms held and Ni and Si outermost. In rev-vdW-DF2 it had the lowest surface energy, by only 1 to 3%, of 39 endings of 9 low-index faces that aren't polar, each in its smallest cell, at chemical potentials midway between those of the film's equilibria with its two neighbouring solids. In rev-vdW-DF2's tests of this slab with Cl, CO and an adatom, a finer k-mesh than the energies' moved an energy of adsorption by up to 0.01 eV (0.8%), a wider cell (where the site was the same) by 0.009 eV (0.7%), and more held layers by 0.03 eV (2.3%), where the percentages are of those energies' mean size.", "method": "Plane-wave PAW DFT. rev-vdW-DF2 made the structures and vibrations, from starts that learned potentials proposed, and r²SCAN+rVV10, optB88-vdW and RPBE are single points on those structures. optB88-vdW is close kin to rev-vdW-DF2, so their agreement shows little, and RPBE has no dispersion, so it binds large fragments too weakly. A star marks what is adsorbed. Each fragment is alone in its cell on a clean face, where a film that grows is crowded and rough. Energies are electronic, with no zero-point energy unless they say so. The slab is Ni42Si48, with its lowest 51 atoms held, in a cell of 1.16 nm² by 25 Å, with a dipole correction. Its k-mesh is 2×2 shifted for structures and 3×3 shifted for energies, which are extrapolated from a Gaussian smearing of 0.2 eV. Each energy had a search for lower electronic states. rev-vdW-DF2's also tested for a magnet, and the other methods have spin only where it found one. Free molecules and solids were relaxed in rev-vdW-DF2 too, in cells and meshes of their own, and each method has one cutoff for them and the slab. Atoms count as bonded within 1.22 times the sum of their covalent radii plus 0.1 Å, and hollows of different stacking aren't told apart. Wavenumbers are with the slab held still, so by the reduced mass the stretch of a bond to one of its atoms is too low, by up to about half where that atom is much the lighter.", "search": "The learned potential PET-MAD relaxed 112 starts, which were made by docking it at random sites. It then tried 96 changes to the lowest. Another learned potential relaxed 144 more starts. DFT relaxed 5 of the proposed structures.", "known_errors": ["Against 9 binding energies of H, O and small molecules on Ru, Rh and Ir, derived from measurements, the mean absolute error was 0.33 eV (29% of the mean size) in rev-vdW-DF2, 0.49 (43%) in r²SCAN+rVV10, 0.33 (29%) in optB88-vdW and 0.29 (25%) in RPBE. In rev-vdW-DF2, all of them were too strong. RPBE's error is mostly that of NH₃ and two alkanes, which it binds too weakly or not at all. In rev-vdW-DF2, 7 differences between them of over 0.2 eV (0.61 on average) were 25% off, and 100% had the right sign. So rev-vdW-DF2 missed our pass mark (0.2 eV and 25%, with differences under 50% off and 85% right in sign). Trends between faces are barely tested. No measured case had a halogen, a precursor or a large ligand, or was on Mo or a compound.", "A random 75 early fragments were searched again, about three times as hard and from another seed. In rev-vdW-DF2 that found a state over 0.1 eV lower (3% of a mean formation energy) in 6 of them, by at most 0.8 eV. The larger ones among them had had about 50 to 65 starts on PET-MAD, where later ones have 112."], "first_starts_that_became_something_else_on_PET-MAD": {"SiIN(C(CH3)(NCH3))(CH3)* + I*": 34, "SiN(C(CH3)(NCH3))(CH3)* + 2 I*": 11, "[CH3][N]1[C]2([CH3])[N]([CH3])[Si]12[I]* + I*": 10, "cyclo[C(CH3)N(CH3)SiIN(CH3)]* + I*": 6, "others": 6}, "formation_energy_eV": {"reaction": "4 CH4(g) + 2 NH3(g) + SiH4(g) + 2 HI(g) → SiI2N(C(CH3)(NCH3))(CH3)* + 9.5 H2(g)", "rev-vdW-DF2": -0.08, "r²SCAN+rVV10": 0.22, "optB88-vdW": -0.23, "RPBE": 3.37, "range": "3.60 eV, 369% of their mean size (0.45 eV without RPBE)", "signs": "differ"}, "in_rev-vdW-DF2": {"bonded": "N to 2 Si; C to 1 Si; Si to 1 Ni", "bonds_to_the_slab_Å": {"N5–Si(s)": [1.93, 2.0], "C6–Si(s)": [1.99], "Si16–Ni(s)": [2.2]}, "own_bonds_Å": {"C1–N5": 1.48, "N5–C6": 1.62, "C6–C7": 1.52, "C6–N11": 1.44, "N11–C12": 1.47, "N11–Si16": 1.75, "Si16–I17": 2.57, "Si16–I18": 2.56}, "bader_charge_e": -1.44, "bader_charges_e": {"C1": 0.28, "N5": -1.44, "C6": -0.02, "C7": 0.01, "N11": -1.42, "C12": 0.34, "Si16": 1.58, "I17": -0.46, "I18": -0.48}, "work_function_eV": {"clean": 4.92, "with_it": 4.48}, "d_band_centre_of_the_bonded_atoms_when_clean_eV": -2.02, "largest_move_of_a_slab_atom_Å": 0.22, "poses_and_their_eV_above_it_on_the_structures_mesh": [["N to 2 Si; C to 1 Si; Si to 1 Ni", 0.0], ["N to 1 Si; Si to 1 Ni", 0.08], ["N to 1 Si; C to 1 Si; Si to 1 Si", 0.54]], "structure_Å": "C1 0.00 0.00 2.26; H2 0.69 -0.55 2.92; H3 -0.73 -0.71 1.85; H4 -0.55 0.77 2.82; N5 0.77 0.61 1.14; C6 1.93 1.58 1.70; C7 1.31 2.80 2.36; H8 0.62 3.31 1.68; H9 2.10 3.52 2.63; H10 0.75 2.55 3.28; N11 2.79 0.86 2.61; C12 2.70 1.07 4.06; H13 3.42 0.40 4.55; H14 1.70 0.84 4.46; H15 2.97 2.10 4.33; Si16 3.94 -0.25 1.91; I17 6.26 0.40 2.80; I18 3.52 -2.45 3.14; Si(s) -0.22 1.45 -0.28; Si(s) 1.55 -0.65 -0.21; Si(s) 2.89 2.05 0.02; Ni(s) 3.75 -0.20 -0.29"}, "doubts": ["Some of these results are doubtful; see the notes after them."], "notes_on_the_results": {"doubts": ["In DFT 1 of its 5 starts didn't stay whole, and the lowest of those became cyclo[C(CH3)N(CH3)SiIN(CH3)]* + I*, so this minimum may be a high and short-lived one, whose energy is no guide to how strongly the face binds it."]}, "run_times": ["a search for a fragment's poses with the learned potential PET-MAD (108 atoms): 1,075 s on 16 vCPUs (AMD EPYC).", "relaxations with a learned potential, and not DFT (108 atoms): 30 s on one shared H100.", "rev-vdW-DF2 relaxation of a slab, 6 runs (90 to 108 atoms): 40 to 433 s each on 16 vCPUs (AMD EPYC, Intel Xeon).", "rev-vdW-DF2 single point on a slab, with a search for lower electronic states, 4 runs (90 to 108 atoms): 27 to 702 s each on 16 vCPUs (AMD EPYC, Intel Xeon).", "r²SCAN+rVV10 single point on a slab, with a search for lower electronic states, 2 runs (90 to 108 atoms): 126 to 235 s each on 16 vCPUs (AMD EPYC).", "optB88-vdW single point on a slab, with a search for lower electronic states, 2 runs (90 to 108 atoms): 44 to 71 s each on 16 vCPUs (AMD EPYC, Intel Xeon).", "RPBE single point on a slab, with a search for lower electronic states, 2 runs (90 to 108 atoms): 29 to 154 s each on 16 vCPUs (AMD EPYC, Intel Xeon).", "rev-vdW-DF2 force constants of an adsorbate by finite differences in the DFT code, 3 runs (108 atoms): 655 to 2,590 s each on 16 vCPUs (AMD EPYC, Intel Xeon)."]}